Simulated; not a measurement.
{"formula": "As2Se3", "space_group": "P2_1/c", "property": "quasiparticle band gap", "method": {"name": "G₀W₀ from r²SCAN, without phonons or spin–orbit coupling, but for the values that name the coupling", "program": "dft", "known_error": "In our tests on 44 semiconductors without heavy atoms, none an oxide, G₀W₀ from r²SCAN missed the measured band gap by 0.15 eV on average, and was more often too wide."}, "notes": ["For the gap with spin–orbit coupling, each band edge is moved as the coupling moves it in r²SCAN.", "The DFT code gives the quasiparticle levels, and our own scripts extrapolate them in plane waves and k-points and interpolate them onto a denser mesh of k-points.", "Coordinates of k are in the reciprocal axes of the conventional cell."], "structure": {"cell": {"a": 4.327, "b": 10.001, "c": 12.799, "beta": 109.23}, "sites": [["As", "4e", 0.1074, 0.1756, 0.4892], ["As", "4e", 0.374, 0.1972, 0.7646], ["Se", "4e", 0.1291, 0.6195, 0.5972], ["Se", "4e", 0.3164, 0.0914, 0.3468], ["Se", "4e", 0.4409, 0.7022, 0.3782]], "relaxed_in": "r²SCAN+rVV10", "starting_structure": "a measured one from the Crystallography Open Database"}, "values": {"band_gap_eV": 2.2, "gap_type": "indirect", "valence_top_at": "zone-boundary point k = (0.5, 0, 0)", "conduction_bottom_at": "near k = (0.12, 0.3, −0.37)", "least_direct_gap_eV": 2.43, "least_direct_gap_at": "near k = (0.23, 0.31, −0.29)", "numerical_error_eV": 0.06, "quasiparticle_weight_at_valence_top": 0.75, "quasiparticle_weight_at_conduction_bottom": 0.78, "gap_between_the_same_states_in_r²SCAN_eV": 1.52, "gap_between_the_same_states_with_bare_exchange_eV": 7.2, "band_gap_with_spin_orbit_eV": 2.19, "least_direct_gap_with_spin_orbit_eV": 2.4}, "measured": ["The measured band gap is 1.99 eV, an indirect gap, at 10 K, by electroabsorption, on a single crystal, taken here to be of the form with space group P2_1/c (Althaus and co-authors).", "A measured gap includes the effects of vibrations and of spin–orbit coupling, which usually narrow it, and an optical one is lower again by the exciton's binding. Where the gap is indirect, a value that isn't said to be direct or indirect may be the lowest direct gap.", "Measured: band gap 1.8 eV.", "Measured: band gap 2.1 eV (crystalline).", "Measured: optical gap 2.0 eV (monoclinic, single crystal, 10 K, direct-transition fit to absorption edge).", "Measured on As2Se3 (phase not stated): smallest direct gap 2.0 eV (single crystal, 300 K, optical absorption).", "Measured on As2Se3 (phase not stated): smallest direct gap 2.2 eV (single crystal, optical absorption and photoconduction)."], "ground_state": {"method": "r²SCAN+rVV10", "program": "dft", "energy_above_hull_meV_per_atom": 0, "band_gap_eV": 1.5, "magnetic_order": "none"}, "notes_on_the_results": {"notes": ["G₀W₀ starts from r²SCAN without rVV10, whose gap on this structure is 1.52 eV.", "On 12 k-points, with the screening and the empty bands cut off at 100 eV, G₀W₀'s gap is an unconverged 2.08 eV. Extrapolating the mesh, from 6 and 12 points, changes that by +0.01 eV. Extrapolating the basis, by runs with harder PAW files and cutoffs of up to 260 eV on a coarser mesh, and by a remainder that is fitted to higher cutoffs in small cells, changes it by +0.11 eV. An edge lies between the mesh's points, where the correction is interpolated. The numerical error is about ±0.06 eV, mostly from the basis.", "Spin–orbit coupling changes r²SCAN's gap by under 0.02 eV."]}, "run_times": {"this_property": ["G₀W₀@r²SCAN quasiparticle energies with their ground state, 3 runs (20 atoms): from 24 s (6 k-points, 1,343 bands, 100 eV screening cutoff) to 70 s (12 k-points, 1,343 bands, 100 eV screening cutoff) on 16 vCPUs (AMD EPYC), summing to 2.2 min.", "G₀W₀@r²SCAN quasiparticle energies with their ground state, 2 runs (20 atoms, 2 k-points): 55 s (1,343 bands, 100 eV screening cutoff) and 60 s (1,434 bands, 105 eV screening cutoff) on 4 vCPUs (AMD EPYC).", "G₀W₀@r²SCAN quasiparticle energies with their ground state (20 atoms, 2 k-points, 5,134 bands, 260 eV screening cutoff): 11 min on 60 vCPUs (Intel Xeon).", "r²SCAN+rVV10 single point with band energies, 2 runs (20 atoms, 20 k-points, bands at 4 k-points): 19 s each on 4 vCPUs.", "r²SCAN single point (20 atoms, 20 k-points): 11 s on 4 vCPUs (AMD EPYC).", "r²SCAN single point (20 atoms, 84 k-points): 28 s on 16 vCPUs (Intel Xeon).", "r²SCAN single point with band energies, 3 runs (20 atoms, 20 k-points): from 14 s (bands at 30 k-points) to 19 s (bands at 61 k-points) on 16 vCPUs, summing to 50 s.", "r²SCAN single point with band energies (20 atoms, 20 k-points, bands at 4 k-points): 34 s on 4 vCPUs (Intel Xeon).", "r²SCAN+SOC single point with band energies (20 atoms, 20 k-points, with a search for the band edges over many further k-points): 45 s on 16 vCPUs (AMD EPYC).", "Together these used 13 vCPU-hours."]}}